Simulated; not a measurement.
{"formula": "Tl6CdCl8", "space_group": "Fm-3m", "property": "spin–orbit splittings at the band edges", "method": {"name": "r²SCAN with spin–orbit coupling", "program": "dft", "known_error": "In our tests on 11 semiconductors with no atom heavier than tellurium, r²SCAN's split-off energies were typically 5% under the measured ones (in Carrier and Wei, arXiv:cond-mat/0403409), while its gaps are usually too narrow, and its spin splittings have had only one test against measurement (Sakano et al., arXiv:1205.3005)."}, "notes": ["The bands, and so the gap, were made self-consistent with spin–orbit coupling, with no atom moved.", "The crystal has an inversion, which with time reversal keeps every level twofold, so no band's spins are split.", "The remaining notes are on the crystal's structure and ground state.", "Without spin–orbit coupling, the gap in r²SCAN+rVV10 of a halide of Tl or Pb is typically about 10% too narrow.", "With spin–orbit coupling a gap in r²SCAN+rVV10 is usually too narrow, so it needn't be nearer the real one than the gap without."], "caution": "The crystal's structure or ground state is in some doubt; see the notes after the results.", "values": {"r²SCAN_gap_without_the_coupling_eV": 2.82, "r²SCAN_gap_with_the_coupling_eV": 2.59, "valence_top_at": "Γ", "conduction_bottom_at": "Γ", "valence_split_off_energy_eV": 0.007, "valence_spin_splitting_meV": 0, "valence_spin_splitting_coefficient_α_eV_Å": 0, "conduction_spin_splitting_meV": 0, "conduction_spin_splitting_coefficient_α_eV_Å": 0}, "structure": {"cell": {"a": 12.605}, "sites": [["Tl", "24d", 0, 0.25, 0.25], ["Cd", "4a", 0, 0, 0], ["Cl", "8c", 0.25, 0.25, 0.25], ["Cl", "24e", 0.2111, 0, 0]], "relaxed_in": "r²SCAN+rVV10", "starting_structure": "a calculated one, made by putting other elements into a structure from the Materials Project or the Crystallography Open Database and relaxing it with the learned potential PET-OMat"}, "ground_state": {"method": "r²SCAN+rVV10", "program": "dft", "energy_above_hull_meV_per_atom": 52, "magnetic_order": "none"}, "notes_on_the_results": {"notes": ["Without the coupling, the valence edge at Γ is a threefold level. With it, the edge there is fourfold, counting spins, and a twofold level lies 7.3 meV lower, which is the split-off energy.", "Without the coupling, the conduction edge isn't a threefold level that lies clear of the other bands, so it gets no split-off energy.", "The remaining notes are on the crystal's structure and ground state.", "Another structure of this formula, one from Alexandria in space group R-3, lies 25 meV per atom below the crystal."]}, "run_times": {"this_property": ["r²SCAN single point, 2 runs (15 atoms): 3 s (3×3×3 k-mesh) and 5 s (5×5×5 k-mesh) on 4 vCPUs (AMD EPYC).", "r²SCAN single point with band energies, 2 runs (15 atoms, 3×3×3 k-mesh): 4 s (bands at 2 k-points) and 6 s (bands at 22 k-points) on 4 vCPUs (AMD EPYC).", "r²SCAN+SOC single point with band energies (15 atoms, 3×3×3 k-mesh, with a search for the band edges over many further k-points): 7 s on 16 vCPUs (Intel Xeon).", "Together these used 3.1 vCPU-minutes."]}}